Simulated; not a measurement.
{"formula": "Ba2Pd2Ga3", "space_group": "C2/m", "property": "Bader charges", "method": {"name": "r²SCAN, with Bader's analysis of the density", "program": "our DFT code", "known_error": "In our tests on over 100 crystals, our DFT code's and VASP's mean charges of an element differed by 0.01 e in the median, and by about 0.3 e at most, in perchlorates, where our DFT code's match a calculation with all the electrons."}, "notes": ["Sites are numbered by element in the order of the structure's list, and are given only where an element's atoms differ by 0.05 e or more.", "A Bader charge is not an oxidation state: in a salt it's usually smaller, and in an alloy it also counts how the atoms share the space.", "Our own script averages the atoms' charges, and gives any maximum of the density on a bond between two like atoms of a non-metal or metalloid to those atoms.", "Electrons between the atoms, as in an electride, count as an atom's unless the density has a maximum there."], "values": {"mean_charges_e": {"Ba": 1.13, "Pd": -0.91, "Ga": -0.15}, "charges_of_unlike_sites_e": {"Ga1": -0.01, "Ga2": -0.21}, "mean_basin_volumes_Å3": {"Ba": 28.3, "Pd": 23.4, "Ga": 21.3}}, "structure": {"cell": {"a": 11.948, "b": 4.177, "c": 7.938, "beta": 122.38}, "sites": [["Ba", "4i", 0.3676, 0, 0.2454], ["Pd", "4i", 0.3763, 0, 0.7973], ["Ga", "2a", 0, 0, 0], ["Ga", "4i", 0.1602, 0, 0.4351]], "relaxed_in": "r²SCAN", "starting_structure": "a calculated one from the Alexandria database"}, "ground_state": {"method": "r²SCAN", "program": "our DFT code", "energy_above_hull_meV_per_atom": 51, "magnetic_order": "none"}, "run_times": {"this_property": ["Our DFT code, r²SCAN single point with Bader charges (7 atoms, 576 k-points): 15 s on 16 vCPUs (AMD EPYC)."]}}